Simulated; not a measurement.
{"formula": "CoPt", "space_group": "Cm", "property": "magnetic moments under pressure", "method": {"name": "r²SCAN, from cells of slightly less and more volume with the shape and atoms relaxed, at 0 K", "program": "dft", "known_error": "In our tests of r²SCAN on three strongly magnetic metals, the net moment's fall with pressure was within 12% of the measured one in two of them, but three times too small in YFe₂, and in 29 crystals whose d ln m/d ln V was 1 or more, another meta-GGA found no magnetic order in half, and typically differed by a factor of two in the rest."}, "notes": ["The values leave out spin–orbit coupling.", "The remaining notes are on the crystal's structure and ground state.", "r²SCAN puts the magnetic metals Cr, Fe and Co too low in energy beside many of their compounds, so one that has been made can seem unstable, most of all where that element is among its competing phases.", "r²SCAN can give a metal moments that are too large, or that the real one lacks, and can choose the wrong order."], "caution": "Some of these results are doubtful; see the notes after them.", "values": {"log_moment_slope_with_log_volume": null, "hydrostatic_bulk_modulus_GPa": null}, "structure": {"cell": {"a": 9.673, "b": 2.686, "c": 6.405, "beta": 106.09}, "sites": [["Co", "2a", 0, 0, 0], ["Co", "2a", 0.0624, 0, 0.5881], ["Co", "2a", 0.3936, 0, 0.2642], ["Pt", "2a", 0.3555, 0, 0.661], ["Pt", "2a", 0.6659, 0, 0.3192], ["Pt", "2a", 0.719, 0, 0.927]], "relaxed_in": "r²SCAN", "starting_structure": "a calculated one from the Alexandria database"}, "ground_state": {"method": "r²SCAN", "program": "dft", "energy_above_hull_meV_per_atom": 49, "magnetic_order": "ferromagnetic"}, "notes_on_the_results": {"notes": ["Under pressure the cell's shape doesn't follow smoothly, so the numbers that follow may be far off, and don't count as results. With 2% less and more volume (steps of 0.02 in ln V), and the shape and atoms relaxed, in the same magnetic order, the pressure changes by +4.65 and −4.15 GPa, which is a bulk modulus of 220 GPa. Each 1% of volume changes a by 0.42%, b by 0.27% and c by 0.25%, and the angles too. The integral of the spin density's size, which is 1.38 μB per atom, changes by −0.71% when squeezed and by +0.56% when stretched, so d ln m/d ln V is 0.32. The net moment changes by −0.014 and +0.012 μB per formula unit.", "The remaining notes are on the crystal's structure and ground state.", "Another structure of this formula, a measured one (COD 1525472) in space group P4/mmm, lies 47 meV per atom below the crystal."]}, "run_times": {"this_property": ["r²SCAN relaxation in a fixed cell, 9 runs (6 atoms, 1,152 k-points, spin-polarised): from 52 s (4 steps) to 2.0 min (5 steps) on 16 vCPUs, summing to 13 min."]}}